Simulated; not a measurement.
{"material": "Al0.75Sc0.25N with B on 8.33% of the cation sites, stress-free", "series": ["Wurtzites with 4 B on cation sites, in a cell of 48 formula units, stress-free: the host changes", "Al0.75Sc0.25N with n B on cation sites, in a cell of 48 formula units, stress-free: the number n changes", "Al0.75Sc0.25N with 4 X on cation sites, in a cell of 48 formula units, stress-free: the element X changes"], "method": "Plane-wave PAW DFT in our DFT code, with static nuclei, in a neutral periodic cell of 48 formula units, Al32Sc12B4N48. Structures were searched with the learned potential PET-MAD, which also proposed the steps, and relaxed on r²SCAN+rVV10's forces at the k-point (¼, ¼, ¼). Values in r²SCAN, PBEsol and LDA are each relaxed again in that functional, on its own lattice, and HSE06's are single points on the r²SCAN+rVV10 structures. Energies, gaps and charges are taken on four k-points that include Γ, after a search for lower electronic states, which also tries spin in the main method, and in the others if the gap is narrow. A gap is between the last filled and the first empty level there, a defect's included. The smooth cutoff is centred at 570 eV, or 510 eV in HSE06. The cell's size and c/a are free, and it keeps its hexagonal shape. The cations are in one fixed quasi-random arrangement. Coordinations are Hoppe's effective ones, with their weighted bond lengths. The dopants' and vacancies' sites aren't searched again in the reversed state, so it can differ in energy. Uniform reversal is a climbing elastic band on which the columns of atoms along c are held in step. The atoms are otherwise free. A barrier is its top over the starting state. That top wasn't tested for a second unstable direction, so a lower way may lie beside it. The polarisation is half the charge that a reversal moves along c, by Berry phases. Those phases, and the images' and the reversed state's energies, are at (¼, ¼, ¼). The steepest slope is the field along c at which the band's own path would run downhill throughout. Nothing is relaxed in a field, so it only estimates the intrinsic coercive field. Real films switch by nuclei and moving walls, at lower fields. The free path holds no atoms, and its barrier depends on the cell's size. It was searched with PET-MAD, on which its way between the saddles rests. The other methods have only the saddle that is highest in the main one.", "known_errors": ["The checks against measurements give mean differences, for r²SCAN+rVV10 unless another method is named. Our marks were set beforehand. A value's is in brackets, and changes between compositions or stresses have to be within 50% of their size, with 80% going the right way.", "The polarisation, against the remanent one of AlScN, AlBN, AlYN, AlGdN, GaScN and ZnMgO films: 7% off on 15 values (mark 10%); the changes are 37% off; 6 of 6 go the right way. This met our marks.", "The steepest slope of a uniform reversal's energy against its polarisation, in stress-free cells, against alloy films' coercive fields: 4.0 times as large on 9 values (mark 50%). This missed our marks. In clamped AlScN it's 6 times. Films switch by nuclei and moving walls.", "That slope's relative changes, against those of coercive fields: the changes are 39% off; 12 of 14 go the right way. This met our marks.", "Barriers have no measured values. Other dopants weren't checked, nor the effects of vacancies.", "VASP's r²SCAN+rVV10 differs by 1% on 6 barriers (of 228 meV per formula unit on average).", "In undoped crystals, on 24 barriers (of 409 meV per formula unit on average), the differences from the RPA are 3% for r²SCAN+rVV10, 4% for r²SCAN, 8% for PBEsol, 4% for LDA and 2% for HSE06.", "The free path is searched twice, the second time harder, and the lower sound one is kept. ", "Our DFT code warns that the Berry phases' mesh is coarse, but 2×2×4 k-points changed 7 polarisations by 0.2% at most.", "Another quasi-random arrangement of the dopants changed 12 uniform barriers by 4% on average, and 19 meV per formula unit at most."], "starting_state": {"r²SCAN+rVV10": {"a_A": 3.206, "c_A": 4.957, "c_over_a": 1.546, "mean_u": 0.3853, "least_and_most_buckling_of_a_column_A": [0.32, 0.89], "volume_per_cation_site_A3": 22.06, "by_element": {"Al": {"coordination": 3.9, "bond_A": 1.897, "bader_charge_e": 2.49}, "B": {"coordination": 2.9, "bond_A": 1.507, "bader_charge_e": 2.25}, "Sc": {"coordination": 4.0, "bond_A": 2.073, "bader_charge_e": 1.88}, "N": {"coordination": 3.2, "bond_A": 1.833, "bader_charge_e": -2.32}}}, "gap_eV": {"r²SCAN+rVV10": 2.55, "HSE06": 3.38}}, "uniform_reversal": {"by the layered hexagonal structure": {"motion": "Each buckled layer flattens, and buckles the other way.", "barrier_meV_per_formula_unit": {"r²SCAN+rVV10": 165.3, "r²SCAN": 174.3, "PBEsol": 129.4, "LDA": 123.5, "HSE06": 164.1}, "polarisation_uC_per_cm2": {"r²SCAN+rVV10": 122.4, "r²SCAN": 122.6, "PBEsol": 121.2, "LDA": 122.4}, "steepest_slope_as_a_field_there_and_back_MV_per_cm": {"r²SCAN+rVV10": [21.3, 23.8], "r²SCAN": [21.9, 24.7], "PBEsol": [18.1, 20.7], "LDA": [18.0, 20.6]}, "reversed_state's_energy_meV_per_formula_unit": {"r²SCAN+rVV10": 10.3, "r²SCAN": 12.4, "PBEsol": 5.7, "LDA": 3.6}, "r²SCAN+rVV10": {"anions'_mean_travel_against_the_cations_A": 1.117, "effective_charge_of_an_anion_over_that_travel_e": -3.02, "images": {"charge_switched_uC_per_cm2": [0.0, 5.9, 15.0, 30.4, 54.0, 85.5, 120.9, 153.8, 187.6, 212.1, 228.4, 238.4, 244.8], "energy_meV_per_formula_unit": [0.0, 10.3, 32.0, 75.7, 134.6, 156.8, 158.1, 165.1, 150.8, 102.2, 50.3, 21.2, 10.3], "largest_force_left_eV_per_A": 0.08}}, "top": {"r²SCAN+rVV10": {"a_A": 3.339, "c_A": 4.362, "c_over_a": 1.306, "mean_u": 0.5259, "least_and_most_buckling_of_a_column_A": [-0.17, -0.04], "volume_per_cation_site_A3": 21.06, "by_element": {"Al": {"coordination": 4.2, "bond_A": 1.935, "bader_charge_e": 2.51}, "B": {"coordination": 3.0, "bond_A": 1.554, "bader_charge_e": 2.2}, "Sc": {"coordination": 4.6, "bond_A": 2.1, "bader_charge_e": 1.88}, "N": {"coordination": 3.6, "bond_A": 1.881, "bader_charge_e": -2.33}}}, "gap_eV": {"r²SCAN+rVV10": 2.16, "HSE06": 3.0}}}}, "lowest_free_path_found": {"search": "PET-MAD relaxed 10 paths, towards 1 reversed state. The one that was kept, by its r²SCAN+rVV10 top, began as the route by the layered hexagonal structure, taken by single columns. It has 21 high summits in PET-MAD, of which r²SCAN+rVV10 refined 1.", "barrier_meV_per_formula_unit": {"r²SCAN+rVV10": 48.8, "r²SCAN": 50.1, "PBEsol": 42.3, "LDA": 40.3, "HSE06": 47.5}, "r²SCAN+rVV10": {"barrier_eV_per_cell": 2.34, "barrier_over_the_lowest_uniform_one": 0.3, "columns_at_the_top": {"under a fifth of the way": 10, "on their way": 2, "over four fifths of the way": 12}}, "top": {"r²SCAN+rVV10": {"a_A": 3.229, "c_A": 4.852, "c_over_a": 1.502, "mean_u": 0.5071, "least_and_most_buckling_of_a_column_A": [-0.74, 0.77], "volume_per_cation_site_A3": 21.91, "by_element": {"Al": {"coordination": 3.9, "bond_A": 1.894, "bader_charge_e": 2.5}, "B": {"coordination": 3.1, "bond_A": 1.54, "bader_charge_e": 2.24}, "Sc": {"coordination": 4.1, "bond_A": 2.09, "bader_charge_e": 1.9}, "N": {"coordination": 3.3, "bond_A": 1.849, "bader_charge_e": -2.32}}}, "gap_eV": {"r²SCAN+rVV10": 2.91, "HSE06": 3.8}}}, "changes": {"from": "AlN with Sc on 25% of the cation sites, stress-free", "the barrier to uniform reversal by the layered hexagonal structure, in meV per formula unit": {"r²SCAN+rVV10": 47.9, "r²SCAN": 47.5, "PBEsol": 44.0, "LDA": 43.7, "HSE06": 48.8, "methods_agree_on_the_sign": "yes"}, "the barrier on the lowest free path found, in meV per formula unit": {"r²SCAN+rVV10": -26.4, "r²SCAN": -23.1, "PBEsol": -29.1, "LDA": -33.1, "HSE06": -24.8, "methods_agree_on_the_sign": "yes"}, "the polarisation that reverses by the layered hexagonal structure, in μC/cm²": {"r²SCAN+rVV10": 5.5, "r²SCAN": 5.3, "PBEsol": 5.6, "LDA": 5.8, "methods_agree_on_the_sign": "yes"}}, "r²SCAN+rVV10_structure_at_the_top_by_the_layered_hexagonal_structure": {"cell_A": [[10.017, 0.0, 0.0], [0.0, 11.567, 0.0], [0.0, 0.0, 8.723]], "fractional_positions": {"Al": "0.9981 0.9989 0.9673; 0.1633 0.2577 0.9793; 0.0019 0.1637 0.2148; 0.1526 0.4250 0.2219; 0.9959 0.0002 0.4602; 0.1621 0.2503 0.4462; 0.0107 0.1659 0.7109; 0.0102 0.4915 0.9335; 0.1541 0.9148 0.2226; 0.9883 0.4966 0.4934; 0.1470 0.7435 0.4655; 0.9892 0.6762 0.7224; 0.1612 0.9165 0.7068; 0.3350 0.1741 0.2113; 0.5060 0.4208 0.2191; 0.5114 0.2516 0.4594; 0.3208 0.4952 0.9710; 0.4953 0.7483 0.9642; 0.5042 0.9193 0.2189; 0.4982 0.7540 0.4646; 0.5045 0.9225 0.7096; 0.8487 0.2427 0.9553; 0.6829 0.1670 0.2256; 0.6755 0.9978 0.4584; 0.8420 0.2572 0.4728; 0.6828 0.1657 0.7044; 0.8265 0.7379 0.9564; 0.8447 0.9062 0.2196; 0.6718 0.4998 0.5200; 0.8390 0.7437 0.4691; 0.6607 0.6867 0.7039; 0.8372 0.9173 0.7076", "B": "0.1547 0.3992 0.7018; 0.9943 0.6650 0.2102; 0.8864 0.3804 0.7436; 0.6095 0.5383 0.9090", "Sc": "0.1458 0.7468 0.9724; 0.3297 0.0003 0.9710; 0.5211 0.2603 0.9771; 0.3316 0.0017 0.4629; 0.3335 0.1769 0.7190; 0.4853 0.4136 0.7181; 0.3256 0.6658 0.2201; 0.3199 0.4886 0.4647; 0.3250 0.6648 0.7175; 0.6778 0.9948 0.9718; 0.8360 0.4259 0.1733; 0.6706 0.6580 0.2249", "N": "0.9961 0.0020 0.2301; 0.1641 0.2467 0.2225; 0.0057 0.1630 0.4782; 0.1403 0.4081 0.4537; 0.0007 0.0010 0.7255; 0.1574 0.2702 0.7306; 0.0076 0.1615 0.9754; 0.1600 0.4185 0.0091; 0.9988 0.5359 0.2304; 0.1261 0.7402 0.2301; 0.9924 0.6575 0.5179; 0.1518 0.9081 0.4672; 0.0189 0.4549 0.7192; 0.1527 0.7584 0.7269; 0.9784 0.6477 0.9450; 0.1542 0.9197 0.9903; 0.3329 0.0026 0.2254; 0.5092 0.2514 0.2288; 0.3357 0.1843 0.4707; 0.5108 0.4140 0.4819; 0.3290 0.9940 0.7227; 0.5232 0.2418 0.7273; 0.3315 0.1818 0.9813; 0.5101 0.4487 0.9734; 0.3346 0.4876 0.2258; 0.4974 0.7595 0.2337; 0.3242 0.6743 0.4744; 0.5128 0.9173 0.4762; 0.2841 0.4738 0.7285; 0.5006 0.7633 0.7247; 0.3333 0.6607 0.9732; 0.5026 0.9068 0.9820; 0.6753 0.9964 0.2326; 0.8455 0.2503 0.2336; 0.6771 0.1655 0.4705; 0.8281 0.4164 0.5300; 0.6757 0.0020 0.7205; 0.8504 0.2477 0.7201; 0.6911 0.1690 0.9876; 0.8550 0.4018 0.9252; 0.6651 0.4904 0.2292; 0.8643 0.7368 0.2280; 0.6669 0.6693 0.4829; 0.8373 0.9104 0.4713; 0.6326 0.5321 0.7371; 0.8243 0.7578 0.7278; 0.6532 0.6552 0.9722; 0.8487 0.8995 0.9840"}}, "run_times": ["one route's r²SCAN+rVV10 relaxations and elastic bands in our DFT code, with starts and steps from PET-MAD (96 atoms): 2,710 s on 8 vCPUs (Intel Xeon).", "a search for paths with PET-MAD, and its r²SCAN+rVV10 saddles in our DFT code, 2 runs (96 atoms): 3,184 to 5,018 s each on 16 vCPUs (AMD EPYC, Intel Xeon).", "r²SCAN+rVV10 single points in our DFT code, with a search for lower electronic states and Bader charges (96 atoms): 1,299 s on 8 vCPUs (Intel Xeon).", "the phases, bands and saddle relaxed again in r²SCAN, in our DFT code, with steps from PET-MAD (96 atoms): 560 s on 8 vCPUs (AMD EPYC).", "r²SCAN single points in our DFT code, with a search for lower electronic states (96 atoms): 455 s on 8 vCPUs (Intel Xeon).", "the phases, bands and saddle relaxed again in PBEsol, in our DFT code, with steps from PET-MAD (96 atoms): 955 s on 8 vCPUs (Intel Xeon).", "PBEsol single points in our DFT code, with a search for lower electronic states (96 atoms): 79 s on 8 vCPUs (AMD EPYC).", "the phases, bands and saddle relaxed again in LDA, in our DFT code, with steps from PET-MAD (96 atoms): 932 s on 8 vCPUs (Intel Xeon).", "LDA single points in our DFT code, with a search for lower electronic states (96 atoms): 93 s on 8 vCPUs (Intel Xeon).", "HSE06 single points in our DFT code, with a search for lower electronic states (96 atoms): 908 s on 16 vCPUs (Intel Xeon).", "r²SCAN+rVV10 single points in our DFT code, with a search for lower electronic states and Berry phases (96 atoms): 967 s on 8 vCPUs (Intel Xeon).", "r²SCAN single points in our DFT code, with a search for lower electronic states and Berry phases (96 atoms): 318 s on 8 vCPUs (Intel Xeon).", "PBEsol single points in our DFT code, with a search for lower electronic states and Berry phases (96 atoms): 159 s on 8 vCPUs (Intel Xeon).", "LDA single points in our DFT code, with a search for lower electronic states and Berry phases (96 atoms): 143 s on 8 vCPUs (Intel Xeon)."]}